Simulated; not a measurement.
{"formula": "K2NiVS4", "space_group": "Fddd", "property": "refractive index and optical absorption", "method": {"name": "r²SCAN+rVV10 by independent particles, moved to HSE06's gap, without excitons, local fields, phonons or spin–orbit coupling", "program": "dft", "known_error": "We have no test on magnets, and in our tests on 54 other crystals with direct gaps over 1.2 eV, it missed the refractive index measured below the gap by 3% on average."}, "notes": ["HSE06 can open a false gap in a magnetic chalcogenide, pnictide or intermetallic compound of V, Cr, Fe, Co or Ni that is really a metal, or make a real gap far too wide: in one of our tests three times the measured one.", "The onsets share the error of HSE06's gap. In our tests on 44 magnetic insulators of 3d metals, HSE06 missed the measured gap, mostly an edge of absorption, by 0.7 eV on average, and was usually too wide.", "Coordinates of k are in the reciprocal axes of the conventional cell.", "The remaining notes are on the crystal's structure and ground state.", "r²SCAN's large moments can open a gap in a chalcogenide or pnictide of Fe, Co or Ni that is really a metal, as FeSe is, though a real gap may also be over twice as wide.", "r²SCAN+rVV10 can choose the wrong magnetic order, or give one to a crystal that really has none."], "caution": "Some of these results are doubtful; see the notes after them.", "structure": {"origin_choice": 2, "cell": {"a": 5.319, "b": 12.81, "c": 22.253}, "sites": [["K", "16g", 0.125, 0.125, 0.3024], ["Ni", "8a", 0.125, 0.125, 0.125], ["V", "8b", 0.125, 0.125, 0.625], ["S", "32h", 0.1181, 0.2754, 0.8213]], "relaxed_in": "r²SCAN+rVV10", "starting_structure": "a calculated one from the Alexandria database"}, "values": {"refractive_index_at_long_wavelengths": 2.39, "electronic_permittivity": 5.74, "refractive_index_at_589_nm": 2.32, "refractive_index_at_589_nm_by_polarisation": {"along a": 2.86, "along b": 1.35, "along c": 2.75}, "birefringence_at_long_wavelengths": 0.382, "birefringence_at_589_nm": 1.508, "abbe_number": null, "onset_of_direct_absorption_at_1_per_μm_eV": 2.03, "onset_above_band_gap_eV": 0.15, "onset_of_direct_absorption_at_10_per_μm_eV": 2.04, "direct_absorption_at_589_nm_per_μm": 19, "efficiency_of_an_ideal_solar_cell_0.5_μm_thick_by_direct_absorption_percent": 19.6}, "ground_state": {"method": "r²SCAN+rVV10", "program": "dft", "energy_above_hull_meV_per_atom": 0, "magnetic_order": "antiferromagnetic"}, "notes_on_the_results": {"notes": ["Every transition is moved up by 1.45 eV, which makes the least direct gap 2.03 eV, as in HSE06. The band gap in HSE06 is 1.88 eV, and without phonons nothing is absorbed between the two.", "The transition across r²SCAN+rVV10's least direct gap, at the zone-boundary point k = (0, 0, 1), is forbidden or nearly so: its Kane energy 2|p|²/m is under 0.01 eV. The first transition at that point whose mean Kane energy is 1 eV or more lies 1.67 eV higher. But absorption is strong just above that gap, so the transition across the least direct gap doesn't describe the edge.", "The polarisations' onsets lie close together: their spread, from where one reaches 1 per μm to where all do, is 0.02 eV.", "Up to 9 eV, the mean ε₂, smoothed by 0.1 eV, has 6 peaks, of which the lowest in energy and the most prominent are 2.7 at 2.1 eV, 6.7 at 3.8 eV, 6.7 at 4.4 eV and 5.0 at 6.7 eV.", "Light of 589 nm lies above the direct gap, so the index there is the real part of a complex one, which we haven't tested and which can change fast with the wavelength. The mean index doesn't rise from 656 nm to 486, where it is 2.79 and 2.67, so it has no Abbe number.", "The mean indices, the absorption, its onsets and the efficiency are from n and k averaged over the three principal polarisations, whose permittivities are the eigenvalues of the complex tensor. The electronic permittivity is the mean of those eigenvalues in the static limit, and so needn't be the mean index squared. At 589 nm the three polarisations have indices of 1.35, 2.75 and 2.86, and coefficients 4πk/λ of 31, 0.55 and 26 per μm. Where the polarisations differ much, a real film or powder can be far from their mean, depending on its grains' size and orientation. Strong transitions at lower photon energies push at least one polarisation's ε₁ near or below zero there. Local fields and those transitions' lifetimes would move and weaken that resonance, so the values at this wavelength are only rough.", "Sunlight (AM1.5G) offers 17.4 mA/cm² above the band gap of 1.88 eV, of which a film 500 nm thick on a mirror, with no reflection at its front, absorbs 13.5 by direct transitions. With only the radiative loss of a perfect absorber with that gap, a film's efficiency would be 19.6%. That is as uncertain as the absorption near the edge.", "The shift exceeds the gap that it corrects, so the strength of the absorption near the edge is uncertain. Where that absorption is strong, the index is uncertain too, even at long wavelengths. In a magnet one shift for all transitions is crude, and those within an ion's own shell, which colour many such crystals, are missing."]}, "run_times": {"this_property": ["HSE06 single point with band energies (16 atoms, 24 k-points, bands at 1 k-point, spin-polarised): 60 s on 16 vCPUs (Intel Xeon).", "r²SCAN+rVV10 single point with independent-particle optics (16 atoms, 160 k-points, 80-point k-mesh for the optics, 163 bands, k·p interpolation between the k-points, spin-polarised): 65 s on 16 vCPUs (Intel Xeon).", "r²SCAN+rVV10 single point with independent-particle optics (16 atoms, 160 k-points, 1 k-point for the optics, 44 empty bands, spin-polarised): 65 s on 16 vCPUs (AMD EPYC).", "Together these used 51 vCPU-minutes."]}}